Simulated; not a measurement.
{"formula": "NaPuSnBr6", "space_group": "P-31c", "property": "band gap", "method": {"name": "HSE06, without phonons or spin–orbit coupling", "program": "dft", "known_error": "We have no test on such magnets, and in our tests on four magnetic dioxides of actinides HSE06 missed the measured gap by 0.3 eV on average."}, "notes": ["The least direct gap is taken within one spin.", "Spin–orbit coupling, which is left out, splits a partly filled f shell, and may change this gap markedly.", "The remaining notes are on the crystal's structure and ground state.", "A partly filled 5f shell has several states in r²SCAN, and a calculation can end in one that is up to 0.1 eV per atom above the lowest, with another gap and another ranking of the magnetic orders.", "r²SCAN puts the filled 5f levels of plutonium too high and the empty ones too low, so the real gap may be much wider than r²SCAN's, as it was by 1.5 to 2 eV in our tests of three dioxides.", "r²SCAN+rVV10 can choose the wrong magnetic order, or give one to a crystal that really has none."], "caution": "The crystal's structure or ground state is in some doubt; see the notes after the results.", "structure": {"cell": {"a": 7.289, "c": 12.883}, "sites": [["Na", "2c", "1/3", "2/3", 0.25], ["Pu", "2d", "2/3", "1/3", 0.25], ["Sn", "2b", 0, 0, 0], ["Br", "12i", 0.0037, 0.3455, 0.624]], "relaxed_in": "r²SCAN+rVV10", "starting_structure": "a calculated one from the Alexandria database"}, "values": {"band_gap_eV": 2.78, "gap_type": "indirect", "valence_top_at": "Γ", "conduction_bottom_at": "M", "least_direct_gap_eV": 2.9, "least_direct_gap_at": "Γ", "band_gap_with_spin_orbit_eV": null}, "ground_state": {"method": "r²SCAN+rVV10", "program": "dft", "energy_above_hull_meV_per_atom": 45, "band_gap_eV": 1.05, "band_gap_with_spin_orbit_eV": 0.88, "magnetic_order": "ferromagnetic", "kind_of_order_is_decided_in_this_method": false}, "notes_on_the_results": {"notes": ["Both edges belong to the majority spin.", "HSE06 with spin–orbit coupling isn't set up here for magnets. The change that the coupling makes in r²SCAN+rVV10 would leave a gap of 2.61 eV, but what it does to this partly filled shell there needn't hold in HSE06.", "The remaining notes are on the crystal's structure and ground state.", "The ground state's moments on plutonium are the spins alone, without the orbital moments that spin–orbit coupling brings. The real moments on plutonium, and their order, may be quite different, or they may vanish.", "The magnetic order is undecided, since the lowest states are too close to rank with confidence. The spins lie 7.3 Å or more apart and hardly couple, so they would be paramagnetic at all but the lowest temperatures.", "A distortion to a lower symmetry strains the crystal by up to 0.5% and shifts atoms by up to 0.01 Å, which is averaged out in the structure that is given."]}, "run_times": {"this_property": ["HSE06 single point with band energies, 2 runs (18 atoms, 18 k-points, bands at 6 k-points, spin-polarised): 4.7 to 5.1 min each on 32 vCPUs (AMD EPYC).", "PBEsol+U single point, 2 runs (18 atoms, 4 k-points, spin-polarised): 8 to 13 s each on 4 vCPUs (AMD EPYC).", "PBEsol+U search for the lowest filling of the orbitals (18 atoms, 4 k-points, spin-polarised, light settings): 49 s on 4 vCPUs (AMD EPYC).", "Together these used 5.3 vCPU-hours."]}}